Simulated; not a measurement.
{"film": "amorphous In–Zn oxide (In:Zn = 1:1)", "defect": "one H in an oxygen vacancy", "series": "Single H atoms in oxygen vacancies in amorphous In–Zn oxide (In:Zn = 1:1), from site to site", "method": "Plane-wave PAW DFT in our DFT code, at the one k-point (¼, ¼, ¼) and at the film's own fixed lattice. r²SCAN found the structures, with the middle of a smooth cutoff at 330 eV in the searches and then at 540 eV. HSE06, DD-PBE0 and HISS are single points at those structures, at 510 eV. DD-PBE0 has 1/ε∞ = 0.248 of exact exchange, by the film's calculated ε∞, and HISS is a double range-separated hybrid. An even number of electrons was relaxed without spin, and then tested for a lower magnetic state in r²SCAN, but in the hybrids only at saddles with a narrow gap. \"HSE06, relaxed\" is no single point, but has each structure converged again in HSE06. At each charge DFT relaxed starting structures about the site, and for a full shell that stayed there a learned potential proposed more. The lowest form at the site was taken, which needn't be the lowest in the cell. Where hops were searched, it then settled, step by step, into any lower minimum that it reaches with its electrons kept, either over less than 0.2 eV or, if that minimum is no hop away, by a way no higher than its lowest hop. Values are for the settled form unless they say otherwise. Only forms with the H on metal were searched, and a hydroxyl beside trapped electrons may lie lower. Further electrons count as the defect's if a metal within 4.2 Å of the H has a good share of them, so their trap may be a new bond beside it. Some starts at −1 moved metals or an O by 1 to 3 Å to make room for one, and how fast such a form arises is unknown. The learned potential followed up only the first round of those starts, and only where that gave a new or lower form. A formation energy has the Fermi level at the conduction edge, counts O from ½O₂ and H from ½H₂ at rest, and has Kumagai and Oba's correction for a charge's images. A level (q/q′) is the Fermi level at which those charges tie. Levels are counted from the same method's conduction edge in the perfect cell, with its atoms at rest, so a negative one is in the gap and a positive one in the band. That edge is at Γ, from a 2×2×2 mesh. Electrons that spread over more than a quarter of the atoms are the band's, and give no value. Atoms' shares and charges, lengths and harmonic wavenumbers are r²SCAN's. A free energy adds the ideal gas and three modes for each atom that comes or goes, and no other change in the film's vibrations or edges. To see whether the glass itself had relaxed, each full shell's form was undone, with any missing O put back in the best of up to 25 holes. A form one hop away wasn't, and may include such a gain. It's the end of one of the lowest few hops, and others may end lower. In, Ga and Zn count as bonded to O within 2.65, 2.35 and 2.5 Å, and to H within 2.45, 2.2 and 2.25. A bond to O is broken or made if it passes that by 0.15 Å on both sides. Coordinates are in Å from the O, the vacant site, the H or the middle of two H.", "film's_making": "The film is modelled by 7 cubic, periodic and stoichiometric cells of 162 atoms, with no surface and no hydrogen of their own. A learned potential cooled each from a melt, at 10 K/ps from 1,900 to 700 K, at no pressure. 5 more of this film's cells were dropped for beginning to crystallise. r²SCAN relaxed the cells to zero pressure, though a cube keeps a shear stress of about 1 GPa, and aged them: it put a vacancy (neutral, and +2) or a proton at each O, or a hydride beside each metal atom, relaxed, undid that and relaxed again, and kept any form that was over 0.04 eV lower with no O–O or metal–metal bond. A wider search can still find lower ones. A sputtered or ALD film isn't made so, and its structure may differ.", "known_errors": "At 34 sites r²SCAN's search was repeated with twice the effort and another seed. Of their 60 forms, 49 kept their energy within 0.05 eV. Seven came out lower, by up to 0.4 eV (about 30% of r²SCAN's gap), and four higher, by up to 0.75. Forms in five compositions were relaxed again in cells eight times as large, in r²SCAN at the lower cutoff and with no new search. Some bare vacancies then gave their electrons to the band, and fell by 0.4 to 1.5 eV (30% of r²SCAN's gap or more), so the small cell can hold forms that a film wouldn't. They were all three neutral ones whose filled level lay within 0.3 eV of the conduction edge, three of 13 from there to 0.7, and seven of nine at +1 within 0.6, but none of 13 deeper forms. With electrons kept at the defect, 39 levels moved by 0.05 eV (root mean square; 4% of that gap), and 81 formation energies by 0.06, but 20 others, in which more than five atoms move over 0.5 Å, by 0.18 (15%). At the same structures, 16 r²SCAN levels differed in VASP by 0.04 eV, and 40 formation energies by 0.07 (root mean squares; 3 and 5% of the gap). From each method's conduction edge, 29 levels lay on average 0.57 eV higher in r²SCAN than in the RPA with G₀W₀'s edge, and 0.40 higher in HSE06 (19 and 14% of G₀W₀'s gap). DD-PBE0's and HISS's differed from the RPA's by 2 and 5% of it (root mean squares), though their gaps are 17% wider. Those tests were made before starts that rearrange the film were added at −1. With about twice the starts, that form's energy then stayed within 0.05 eV at 11 of 16 sites, fell at two, by up to 0.7 eV (about half of r²SCAN's gap), and rose at three, by up to 0.5. In cells eight times as large, 20 forms with two electrons trapped beside one H were relaxed again too. Five of the nine whose filled level lay over r²SCAN's conduction edge or within 0.3 eV of it gave them to the band, but none of 11 deeper ones. With their electrons kept, their levels moved by 0.05 eV (root mean square; 3% of r²SCAN's gap). ", "lab_check": "We found no measured thermodynamic level or formation energy of this defect in an amorphous film, so those and their trends with composition are unchecked. In crystalline ZnO, r²SCAN makes H on an O site a shallow donor, as is observed. Five of hydrogen's harmonic wavenumbers in crystalline ZnO and In₂O₃ were 5.3% from measured ones in r²SCAN (root mean square, with the stretches' anharmonicity taken out), which just misses our bar of 5%. This defect's two were 8% low and 5% high. HSE06's gap of amorphous InGaZnO₄ is 21% under measured ones, and DD-PBE0's and HISS's are 8 to 9% over.", "cell": {"atoms": "In36 Zn36 O90", "side_Å": 12.68, "film's_density_g/cm³": 6.32}, "site": "cell 3, site 90 (InZn3), an O that was chosen at random, apart from its cell's others", "that_O_in_the_perfect_film": {"its_metals_(and_how_many_O_each_has)": "Zn at 1.98 Å (4 O), Zn at 2.00 Å (4 O), In at 2.14 Å (6 O), Zn at 2.16 Å (4 O)", "Bader_charge_e": -1.27, "electron's_potential_energy_over_the_mean_at_O_eV": 0.15, "atoms_within_3.5_Å_xyz": "O 0.00 0.00 0.00; Zn -1.11 0.80 1.42; Zn -1.37 -0.99 -1.07; In 2.01 -0.71 0.20; Zn -0.08 2.05 -0.67; O 0.05 2.41 1.32; O -1.59 0.54 -2.25; O 2.07 0.05 -2.00; O -2.93 0.77 0.64; O 2.82 1.30 0.58; O -0.33 -2.01 -2.49; O 1.86 -1.34 2.30; O -0.32 -3.22 0.66; In 0.25 0.14 -3.33; O -0.93 0.46 3.31; O -2.87 -1.93 -0.30"}, "cell's_gap_eV": {"r²SCAN": 0.83, "HSE06": 1.87, "DD-PBE0": 2.53, "HISS": 2.76, "HSE06, relaxed": 1.94}, "calculated_static_permittivity_in_the_correction": 14.6, "charges": [{"charge": "+1", "starting_structures": "28", "hydrogen_is": "H on metal", "hydrogen": [{"nearest_O_Å": 2.719, "its_metals": "Zn at 1.76 Å (3 O), In at 1.97 Å (5 O)", "Bader_charge_e": -0.44}], "from_the_chosen_site_Å": 0.7, "film's_change": {"furthest_move": "O by 0.79 Å", "move_over_0.5_Å": "2 O", "bonds_broken": "1 Zn–O", "bonds_made": "2 Zn–O"}, "atoms_within_3.5_Å_xyz": "H 0.00 0.00 0.00; Zn -1.17 1.09 0.71; In 1.92 -0.35 -0.28; O 1.76 -0.98 1.83; O -1.20 1.01 -2.26; Zn -1.83 -0.76 -1.92; O -0.14 2.75 0.56; O -0.48 -2.85 0.13; O -1.08 0.88 2.67; Zn -0.40 2.65 -1.43; O 1.93 0.42 -2.44; O 2.67 1.68 0.03; Zn 0.89 0.46 3.03; O -3.05 1.17 0.08; O 2.13 -2.26 -1.23; O -0.41 -1.63 -3.06", "H's_wavenumbers_cm⁻¹": [1261, 745, 678], "formation_energy_eV": {"r²SCAN": 2.15, "HSE06": 2.11, "DD-PBE0": 2.4, "HISS": 2.64, "HSE06, relaxed": 2.14}, "of_which_the_images'_correction_in_r²SCAN_eV": 0.08, "to_add_for_a_free_energy_eV": {"for its H, against 0.05 bar of H₂": {"100 °C": 0.28}, "note": "Those two gases can't be in equilibrium together. In H₂, water sets a far lower potential for O, which wasn't calculated."}}, {"charge": "0", "starting_structures": "2, of which 2 gave electrons to the conduction band", "no_form": "r²SCAN found none here, and the hybrids weren't tried."}, {"charge": "−1", "starting_structures": "59, of which 57 gave electrons to the conduction band and 1 went to another place or bonding", "hydrogen_is": "H on metal", "hydrogen": [{"nearest_O_Å": 2.44, "its_metals": "Zn at 1.60 Å (3 O), In at 2.02 Å (4 O), Zn at 2.09 Å (4 O)", "Bader_charge_e": -0.47}], "trapped_electrons": {"of_the_highest_filled_level": "In with 4 O has 12% (and gains 0.68 e), Zn with 3 O has 12% (and gains 0.36 e), Zn with 3 O has 6% (and gains 0.13 e), Zn with 3 O has 6% (and gains 0.19 e)", "closest_of_those_metals": "Zn–Zn at 2.77 Å, against 3.08 in the perfect film"}, "from_the_chosen_site_Å": 2.34, "film's_change": {"furthest_move": "O by 1.17 Å", "move_over_0.5_Å": "3 O and 3 In", "bonds_broken": "4 In–O and 1 Zn–O", "bonds_made": "3 In–O and 3 Zn–O"}, "atoms_within_3.5_Å_xyz": "H 0.00 0.00 0.00; Zn -0.23 -0.01 1.59; In 0.25 -0.91 -1.79; Zn 0.78 1.93 -0.20; Zn -2.20 0.48 -0.75; O 1.08 -2.19 -0.08; O 1.68 0.84 -1.57; O -2.25 0.28 1.18; O 0.98 1.52 1.81; O -1.11 2.09 -1.01; O -0.02 -1.40 2.87; In -0.41 -3.31 0.78", "H's_wavenumbers_cm⁻¹": [1724, 809, 665], "trapped_electrons'_Kohn–Sham_level_eV": {"r²SCAN": 0.09, "HSE06": -0.49, "DD-PBE0": -1.13, "HISS": -1.02, "HSE06, relaxed": -0.55}, "formation_energy_eV": {"r²SCAN": 5.72, "HSE06": 5.29, "DD-PBE0": 5.0, "HISS": 5.34, "HSE06, relaxed": 5.25}, "of_which_the_images'_correction_in_r²SCAN_eV": 0.06, "to_add_for_a_free_energy_eV": {"note": "Those two gases can't be in equilibrium together. In H₂, water sets a far lower potential for O, which wasn't calculated."}}], "level_(+1/−1)_from_the_conduction_edge_eV": {"r²SCAN": 1.78, "HSE06": 1.59, "DD-PBE0": 1.3, "HISS": 1.35, "HSE06, relaxed": 1.56}, "stable_charge_at_the_conduction_edge,_before_any_hop": {"r²SCAN": "+1", "HSE06": "+1", "DD-PBE0": "+1", "HISS": "+1", "HSE06, relaxed": "+1"}, "those_methods_agree_on_it": true, "formation_energy_of_this_site's_vacancy_with_no_H,_before_any_settling_elsewhere,_by_charge_eV": {"+2": {"r²SCAN": 1.8, "HSE06": 1.92, "DD-PBE0": 2.52, "HISS": 2.98, "HSE06, relaxed": 1.98}, "0": {"r²SCAN": 3.39, "HSE06": 3.07, "DD-PBE0": 3.09, "HISS": 3.48, "HSE06, relaxed": 3.08}}, "energy_of_filling_it_from_H₂,_for_each_H,_with_electrons_at_the_conduction_edge_eV": {"from charge 0 to +1": {"r²SCAN": -1.24, "HSE06": -0.97, "DD-PBE0": -0.69, "HISS": -0.84, "HSE06, relaxed": -0.94}, "from charge +2 to +1": {"r²SCAN": 0.35, "HSE06": 0.18, "DD-PBE0": -0.12, "HISS": -0.34, "HSE06, relaxed": 0.16}}, "repeats": [{"method": "r²SCAN in VASP 6.6.1, with its usual PAW potentials (In_d, Ga_d, Zn, O and H), at 600 eV and at the same k-point and structures. Where a filled level lies within 0.5 eV of the conduction edge, the lower of a singlet and a triplet is taken. A charged cell's PBEsol start warns of BRMIX, as it begins from neutral atoms. The gases, the alignment, the gap and the edge are VASP's own, the last two from a run at Γ alone.", "cell's_gap_eV": 0.8, "formation_energy_by_charge_eV": {"+1": 2.22, "−1": 5.74}, "level_(+1/−1)_from_the_conduction_edge_eV": 1.76}], "notes": ["At charge −1, in r²SCAN, the highest filled level lies over the conduction edge or within 0.3 eV of it, so in a larger cell the band may take its electrons.", "At charge −1, a start in which the vacancy or its H went to another place or bonding lay 0.6 eV lower in the search."], "note_on_the_runs": "A run of rough relaxations has up to four, with the time of all and the steps of the longest.", "run_times": ["rough r²SCAN relaxations of a search, in our DFT code, 14 runs (162 atoms): 57 to 629 s each on 8 vCPUs (AMD EPYC, Intel Xeon).", "relaxations with a learned potential, and not DFT (162 atoms): 7 s on one shared H100.", "rough r²SCAN relaxations of a search, in our DFT code, 21 runs (162 atoms): 111 to 3,292 s each on 4 vCPUs (AMD EPYC, Intel Xeon).", "r²SCAN relaxation and single point, in our DFT code, 4 runs (162 atoms): 211 to 560 s each on 8 vCPUs (AMD EPYC, Intel Xeon).", "single points in HSE06, DD-PBE0, HISS, with the search for lower states, in our DFT code, 2 runs (162 atoms): 50 to 51 s each on one H200.", "HSE06 relaxation and single point, in our DFT code, 2 runs (162 atoms): 19 to 29 s each on one H200.", "r²SCAN force constants by finite differences, in our DFT code, 3 runs (162 atoms): 175 to 260 s each on 8 vCPUs (AMD EPYC).", "single points in HSE06, DD-PBE0, HISS, with the search for lower states, in our DFT code (162 atoms): 37 s on one H100.", "HSE06 relaxation and single point, in our DFT code (162 atoms): 24 s on one H100.", "the molecule O₂ in each method, in our DFT code (2 atoms): 44 s on one H200.", "the molecule H₂ in each method, in our DFT code (2 atoms): 56 s on one H200.", "single points in r²SCAN, HSE06, DD-PBE0, HISS, with the search for lower states, in our DFT code (162 atoms): 109 s on one H200.", "single points in HSE06, with the search for lower states, in our DFT code (162 atoms): 41 s on one H200."]}